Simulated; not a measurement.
{"formula": "Zr5MnBi3", "space_group": "P-62m", "property": "relaxed structure and formation energy", "method": {"name": "r²SCAN", "program": "dft", "known_error": "On magnetic metals in our tests, it missed measured formation enthalpies by 0.08 eV per atom and volumes by 2% on average. Its competing phases and elements may have used any of our builds. Put on one zero, their energies agreed within 0.13 meV per atom in nine of ten, but about one magnetic run in fifty ended in another state."}, "notes": ["A learned potential took the relaxation's first steps, and DFT finished it. No distortion of lower symmetry was looked for, except any that an order of spins or orbitals brings, so the crystal may be unstable against one.", "The hull is built from a list of measured and predicted phases of these elements, in the same method. Most of those were relaxed by a learned potential and then loosely by DFT, which in a few left the potential's cell as it was.", "In our tests the cohesive energies of 22 transition metals missed by 0.4 eV per atom on average, and a compound carries its elements' errors in proportion.", "Without spin–orbit coupling, which lowers free atoms of Tl, Pb, Bi and Po, the cohesive energy is too high.", "The states at the Fermi level are averaged over about 0.1 eV.", "A label such as Zr1 counts that element's sites, in the structure's order.", "The formation energy is relative to ω-Zr (lower in r²SCAN than its usual form), antiferromagnetic δ-Mn (lower in r²SCAN than its usual form) and rhombohedral Bi.", "Our list of phases has no other structure of this formula, so none was compared.", "r²SCAN can give a metal moments that are too large, or that the real one lacks, and can choose the wrong order."], "structure": {"cell": {"a": 8.869, "c": 5.899}, "sites": [["Zr", "3f", 0.2468, 0, 0], ["Zr", "3g", 0.7153, 0, 0.5], ["Zr", "4h", "1/3", "2/3", 0.2531], ["Mn", "2e", 0, 0, 0.2892], ["Bi", "3f", 0.6062, 0, 0], ["Bi", "3g", 0.3715, 0, 0.5]], "relaxed_in": "r²SCAN", "before_relaxation": {"source": "a guess, made by putting other elements into a known structure and scaling its cell", "space_group": "P6_3/mcm", "cell": {"a": 8.79, "c": 5.892}, "sites": [["Zr", "4d", "1/3", "2/3", 0], ["Zr", "6g", 0.2553, 0, 0.25], ["Mn", "2b", 0, 0, 0], ["Bi", "6g", 0.6098, 0, 0.25]]}}, "values": {"formation_energy_eV_per_atom": -0.375, "energy_above_hull_meV_per_atom": 49, "cohesive_energy_eV_per_atom": 4.66, "band_gap_eV": 0.0, "states_at_fermi_level_per_eV_per_atom": 0.54, "unenhanced_sommerfeld_coefficient_mJ_per_K2_per_mol_of_atoms": 1.27, "density_g_per_cm3": 9.41, "volume_Å3_per_atom": 22.32, "magnetic_order": "antiferromagnetic", "kind_of_order_is_decided_in_this_method": true, "net_moment_μB_per_formula_unit": 0.0, "formation_energy_with_spin_orbit_eV_per_atom": -0.339, "band_gap_with_spin_orbit_eV": 0.0, "states_at_fermi_level_with_spin_orbit_per_eV_per_atom": 0.54, "dimensions_of_bonding": 3, "is_polar": false, "nearest_neighbours_Å": {"Mn–Mn": 2.49, "Zr–Mn": 2.78, "Zr–Zr": 2.91, "Zr–Bi": 2.99}, "neighbours": {"Zr1": "2 Mn at 2.78 Å (76° apart), 5 Bi (2 at 3.06, 2 at 3.15 and 1 at 3.19 Å) and 10 Zr (4 at 3.72 and 6 at 3.79 Å)", "Zr2": "2 Mn at 2.81 Å, 5 Bi (2 at 2.99, 1 at 3.05 and 2 at 3.10 Å) and 8 Zr (4 at 3.51 and 4 at 3.79 Å)", "Zr3": "8 Zr (2 at 2.91 to 2.99 and 6 at 3.51 to 3.72 Å) and 6 Bi (3 at 3.11 and 3 at 3.16 Å)", "Mn": "1 Mn at 2.49 Å and 6 Zr (3 at 2.78 and 3 at 2.81 Å)", "Bi1": "9 Zr at 3.06 to 3.19 Å and 2 Bi at 3.61 Å", "Bi2": "9 Zr at 2.99 to 3.16 Å and 2 Bi at 3.61 Å"}, "shortest_distances_of_other_pairs_Å": {"Mn–Bi": 3.52}, "lowest_mixture_of_other_formulas": [{"formula": "Zr4MnBi2", "space_group": "I4/mcm", "share_of_atoms": 0.778, "formation_energy_eV_per_atom": -0.409, "structure_is_by_analogy": true}, {"formula": "ZrBi", "space_group": "Cmcm", "share_of_atoms": 0.222, "formation_energy_eV_per_atom": -0.477, "structure_is_from": "the Materials Project"}], "energy_above_that_mixture_meV_per_atom": 49}, "notes_on_the_results": {"notes": ["The values with spin–orbit coupling rest on a further run, with no atom moved and the spins started along c. All the others leave it out. In our tests on four compounds of Pb, formation energies lay 0.12 eV per atom below measured enthalpies on average without the coupling, and 0.03 below with it. The coupling's change in the states at the Fermi level is only rough, above all near a band's edge, since its tetrahedra aren't corrected for the bands' curvature.", "The crystal's relaxation began in space group P6_3/mcm with 18 atoms in the primitive cell, and didn't keep that symmetry.", "Against the structure on which the magnetic orders were first compared, the lowest one's relaxation shifts atoms by up to 0.23 Å."]}, "run_times": {"relaxation_and_ground_state": ["The learned potential PET-OMat, first guess at the structure, which DFT may not use (18 atoms): 14 s on 4 vCPUs (Intel Xeon).", "r²SCAN single point (18 atoms, 36 k-points, spin-polarised): 26 s on 4 vCPUs (Intel Xeon).", "r²SCAN single point, 18 runs (spin-polarised): from 8 s (18 atoms, 175 k-points, light settings) to 5.7 min (36 atoms, 126 k-points, light settings) on 16 vCPUs, summing to 28 min.", "r²SCAN relaxation, 4 runs (spin-polarised): from 34 s (18 atoms, 175 k-points, 7 steps) to 3.5 min (36 atoms, 100 k-points, 8 steps) on 16 vCPUs, summing to 10 min.", "r²SCAN single point with band energies (36 atoms, 240 k-points, bands at 48 k-points, spin-polarised): 2.6 min on 16 vCPUs (AMD EPYC).", "r²SCAN single point with density of states (36 atoms, 48 k-points, 384-point k-mesh for the density of states, spin-polarised): 67 s on 16 vCPUs (AMD EPYC).", "r²SCAN+SOC single point with density of states (36 atoms, 48 k-points, 384-point k-mesh for the density of states): 2.4 min on 16 vCPUs (AMD EPYC).", "Together these used 12 vCPU-hours."]}}